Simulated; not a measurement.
{"formula": "CaZr(BO3)2", "space_group": "R-3", "property": "electronic permittivity and Born charges", "method": {"name": "HSE06 perturbation theory, with the ions held, on the structure from r²SCAN", "program": "dft", "known_error": "In our tests of HSE06 on 19 crystals without moments, the electronic permittivity was typically 2% from the measured one, and at worst 35% too low."}, "notes": ["The indices and the reflectance, at normal incidence, hold well below the gap and above the vibrations, and the polarisability is by Clausius and Mossotti's relation. A single permittivity is a mean over directions, and the single index and the reflectance follow from the mean electronic permittivity. The principal indices are listed lowest first, and the birefringence is their spread.", "Tensors have x along a and y in the plane of a and b, and a Born tensor is that of the atom at its site's listed position, with a row for each direction of the field.", "The structure's stability wasn't tested in HSE06.", "The remaining notes are on the crystal's structure and ground state.", "The gap in r²SCAN is typically 20 to 30% too narrow, by our tests."], "structure": {"cell": {"a": 4.938, "c": 16.123}, "sites": [["Ca", "3a", 0, 0, 0], ["Zr", "3b", 0, 0, 0.5], ["B", "6c", 0, 0, 0.2436], ["O", "18f", 0.0331, 0.2937, 0.2441]], "relaxed_in": "r²SCAN", "starting_structure": "a calculated one, made by putting other elements into a structure from the Materials Project or the Crystallography Open Database and relaxing it with the learned potential PET-OMat"}, "values": {"electronic_permittivity": 3.14, "refractive_index": 1.77, "principal_refractive_indices": [1.687, 1.814, 1.814], "birefringence": 0.128, "reflectance_below_the_gap": 0.078, "electronic_polarisability_Å3_per_formula_unit": 11.3, "electronic_permittivity_tensor": [[3.29, 0, 0], [0, 3.29, 0], [0, 0, 2.85]], "born_charges_e": [{"site": "Ca", "mean": 2.55, "tensor": [[2.42, -0.05, 0], [0.05, 2.42, 0], [0, 0, 2.82]]}, {"site": "Zr", "mean": 5.1, "tensor": [[5.38, -0.46, 0], [0.46, 5.38, 0], [0, 0, 4.54]]}, {"site": "B", "mean": 2.36, "tensor": [[3.15, 0.37, 0], [-0.37, 3.15, 0], [0, 0, 0.77]]}, {"site": "O", "mean": -2.06, "tensor": [[-1.65, 0.1, 0.3], [0.17, -3.04, 0.64], [0.33, 0.44, -1.48]]}]}, "ground_state": {"method": "r²SCAN", "program": "dft", "energy_above_hull_meV_per_atom": 9, "magnetic_order": "none"}, "run_times": {"this_property": ["HSE06 single point (10 atoms, 25 k-points): 6 s on 16 vCPUs (AMD EPYC).", "HSE06 DFPT permittivity and Born charges with their ground state (10 atoms, 25 k-points, further k-points of its own for the field's response): 16 s on 16 vCPUs (AMD EPYC).", "Together these used 5.9 vCPU-minutes."]}}